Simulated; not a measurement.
{"formula": "Y5Zn2Sb", "space_group": "I4/mcm", "property": "magnetic ground state among collinear orders", "method": {"name": "r²SCAN", "program": "dft", "known_error": "On metals with no moment on V to Ni or in an f shell in our tests, it told rightly whether a magnet has a net moment or is an antiferromagnet in 4 of 7, gave moments to 7 of 18 that have no magnetic order, and made weak magnets' moments several times too large. Its competing phases and elements may have used any of our builds. Put on one zero, their energies agreed within 0.13 meV per atom in nine of ten, but about one magnetic run in fifty ended in another state."}, "notes": ["The values leave out spin–orbit coupling."], "values": {"magnetic_order": "none", "kind_of_order_is_decided_in_this_method": true, "net_moment_μB_per_formula_unit": 0.0}, "structure": {"cell": {"a": 8.083, "c": 12.848}, "sites": [["Y", "4c", 0, 0, 0], ["Y", "16l", 0.1558, 0.6558, 0.1434], ["Zn", "8h", 0.3643, 0.8643, 0], ["Sb", "4a", 0, 0, 0.25]], "relaxed_in": "r²SCAN", "starting_structure": "a calculated one from the Alexandria database"}, "ground_state": {"method": "r²SCAN", "program": "dft", "energy_above_hull_meV_per_atom": 0}, "notes_on_the_results": {"notes": ["No lower state came from starting with parallel or opposed spins. The first, coarse run had moments, which died in the relaxation."]}}